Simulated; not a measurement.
{"formula": "Ti(PO4)F", "space_group": "C2/c", "property": "relaxed structure and formation energy", "method": {"name": "r²SCAN", "program": "dft", "known_error": "On oxides and halides in our tests, it missed measured formation enthalpies by 0.07 eV per atom and volumes by 1% on average. Its competing phases and elements may have used one too. Put on one zero, their energies agreed within 0.13 meV per atom in nine of ten, but about one magnetic run in fifty ended in another state."}, "notes": ["A learned potential took the relaxation's first steps, and DFT finished it. No distortion of lower symmetry was looked for, except any that an order of spins or orbitals brings, so the crystal may be unstable against one.", "The hull is built from a list of measured and predicted phases of these elements, in the same method. Most of those were relaxed by a learned potential and then loosely by DFT, which in a few left the potential's cell as it was.", "In our tests the cohesive energies of 22 transition metals missed by 0.4 eV per atom on average, and a compound carries its elements' errors in proportion.", "A label such as O1 counts that element's sites, in the structure's order.", "The relaxed crystal is itself among the listed phases, one from the Materials Project.", "In a wide-gap oxide of Ti, V, Nb, Ta, Mo or W, the gap in r²SCAN is typically 0 to 15% below the measured edge of absorption, by our tests."], "structure": {"cell": {"a": 7.334, "b": 7.123, "c": 7.317, "beta": 118.73}, "sites": [["Ti", "4c", 0.25, 0.25, 0], ["P", "4e", 0, 0.1286, 0.25], ["O", "8f", 0.1034, 0.2538, 0.1567], ["O", "8f", 0.1644, -0.0027, 0.9199], ["F", "4e", 0, 0.6685, 0.25]], "relaxed_in": "r²SCAN", "before_relaxation": {"source": "a calculated one from the Materials Project", "space_group": "C2/c", "cell": {"a": 7.352, "b": 7.349, "c": 7.427, "beta": 118.47}, "sites": [["Ti", "4c", 0.25, 0.25, 0], ["P", "4e", 0, 0.1197, 0.25], ["O", "8f", 0.0974, 0.2427, 0.151], ["O", "8f", 0.169, 0.0035, 0.9135], ["F", "4e", 0, 0.6698, 0.25]]}}, "values": {"formation_energy_eV_per_atom": -2.951, "energy_above_hull_meV_per_atom": 0, "cohesive_energy_eV_per_atom": 5.85, "band_gap_eV": 3.02, "gap_is_direct": false, "least_direct_gap_eV": 3.13, "density_g_per_cm3": 3.21, "volume_Å3_per_atom": 11.97, "magnetic_order": "none", "dimensions_of_bonding": 3, "is_polar": false, "nearest_neighbours_Å": {"P–O": 1.53, "Ti–O": 1.9, "Ti–F": 1.95}, "neighbours": {"Ti": "4 O (2 at 1.90 and 2 at 1.91 Å) and 2 F at 1.95 Å [TiO₄F₂ octahedron]", "P": "4 O (2 at 1.53 and 2 at 1.54 Å)", "O1": "1 P at 1.53 Å and 1 Ti at 1.91 Å (P–O–Ti 143°)", "O2": "1 P at 1.54 Å and 1 Ti at 1.90 Å (P–O–Ti 145°)", "F": "2 Ti at 1.95 Å (145° apart)"}, "shortest_distances_of_other_pairs_Å": {"Ti–Ti": 3.73}, "lowest_mixture_of_other_formulas": [{"formula": "TiP2O7", "space_group": "P2_1/c", "share_of_atoms": 0.714, "formation_energy_eV_per_atom": -2.691, "structure_is_by_analogy": true}, {"formula": "TiOF2", "space_group": "P3_121", "share_of_atoms": 0.286, "formation_energy_eV_per_atom": -3.565, "structure_is_from": "our own calculations"}], "energy_above_that_mixture_meV_per_atom": -10}, "notes_on_the_results": {"notes": ["Through its 4 O and 2 F, Ti shares corners with 2 Ti (Ti–F–Ti 145°) and 4 P. Through its 4 O, P shares corners with 4 Ti.", "The formation energy is relative to ω-Ti (lower in r²SCAN than its usual form), black P (measured enthalpies usually start from red P or else from white P, which lies higher), O₂ molecules and F₂ molecules.", "No other structure of this formula was found to lie lower.", "No moments survive from a start with parallel spins.", "The band gap is indirect, from Γ to the zone-boundary point k = (0.5, 0.5, −0.5). The least direct gap lies at the zone-boundary point k = (0.5, 0.5, −0.5). Here k is in the reciprocal axes of the conventional cell."]}, "run_times": {"relaxation_and_ground_state": ["The learned potential PET-MAD, first guess at the structure, which DFT may not use (14 atoms): 10 s on 4 vCPUs (Intel Xeon).", "r²SCAN single point, 2 runs (14 atoms): 12 s (75 k-points, spin-polarised) and 12 s (243 k-points) on 4 vCPUs (AMD EPYC).", "r²SCAN relaxation (14 atoms, 75 k-points, 7 steps): 7 s on 16 vCPUs (AMD EPYC).", "r²SCAN single point with band energies (14 atoms, 60 k-points, bands at 107 k-points): 6 s on 16 vCPUs (AMD EPYC).", "r²SCAN single point with band energies (14 atoms, 60 k-points, bands at 13 k-points): 9 s on 4 vCPUs (AMD EPYC).", "Together these used 6.3 vCPU-minutes."]}}